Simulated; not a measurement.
{"formula": "Dy4Po3S4", "space_group": "C2/m", "property": "electric field gradients and quadrupole couplings", "method": {"name": "r²SCAN+rVV10", "program": "our DFT code", "known_error": "In our tests on 74 crystals, 83 quadrupole couplings of various elements lay typically 10% from the measured ones, and within 25% four times in five, though small ones can be far off."}, "notes": ["The gradients are for atoms at rest. Vzz is the tensor's principal value of largest size. A coupling is the size of eQVzz/h, for the isotope's tabulated quadrupole moment Q (Stone, IAEA, INDC(NDS)-0833, 2021). A site's number counts its element's sites in the structure's order.", "Spin–orbit coupling is left out, which can move the gradients at and beside Po. In our tests it moved some heavy elements' by next to nothing, and Bi's in Bi₂Se₃ by over half.", "We haven't compared a gradient at Po1 and Po2 with measurement, so the known error doesn't cover it.", "Any hyperfine field from the 4f moments of Dy is left out.", "The remaining notes are on the crystal's structure and ground state.", "Nearly all the compounds of Po from which the hull is built are copies of like elements' compounds, so a missing competing phase is likelier than usual.", "Dy is calculated as trivalent, with its 4f electrons held in the core, so their moment and levels are left out. Its PAW file is pslibrary's, regenerated with an added f projector that was set by agreement with VASP.", "Without spin–orbit coupling, the gap in r²SCAN+rVV10 of a compound of Pb, Bi or Po can be far wider than the real one, as it is in PbTe and Bi₂Te₃.", "With spin–orbit coupling a gap in r²SCAN+rVV10 is usually too narrow, so it needn't be nearer the real one than the gap without.", "The ground state's values with spin–orbit coupling are our DFT code's without it, plus the changes that VASP finds in r²SCAN, since our DFT code can't add it with our PAW files that hold 4f electrons in the core."], "caution": "The crystal's structure or ground state is in some doubt; see the notes after the results.", "values": {"sites": {"Dy": {"Vzz_1e21_V_per_m2": null}, "Po1": {"Vzz_1e21_V_per_m2": 31.7, "asymmetry": 0.65}, "Po2": {"Vzz_1e21_V_per_m2": 153, "asymmetry": 0.0}, "S1": {"Vzz_1e21_V_per_m2": -0.51, "asymmetry": 0.8, "Vzz_axis": "at 23° to its shortest bond (to Dy)", "isotope": "33S", "quadrupole_coupling_size_MHz": 0.849, "highest_NQR_line_MHz": 0.468}, "S2": {"Vzz_1e21_V_per_m2": -1.15, "asymmetry": 0.04, "Vzz_axis": "at 43° to its shortest bond (to Dy)", "isotope": "33S", "quadrupole_coupling_size_MHz": 1.92, "highest_NQR_line_MHz": 0.962}}}, "structure": {"cell": {"a": 6.717, "b": 14.007, "c": 6.698, "beta": 102.29}, "sites": [["Dy", "8j", 0.2363, 0.3376, 0.7427], ["Po", "2a", 0, 0, 0], ["Po", "4i", 0.3578, 0, 0.6454], ["S", "4g", 0, 0.2791, 0], ["S", "4h", 0, 0.2127, 0.5]], "relaxed_in": "r²SCAN+rVV10", "starting_structure": "a guess, made by putting other elements into another crystal's structure, with its cell estimated from like compounds, by learned potentials and a fit to DFT's volumes"}, "ground_state": {"method": "r²SCAN+rVV10", "program": "our DFT code", "energy_above_hull_meV_per_atom": 0, "magnetic_order_without_4f_moments": "none"}, "notes_on_the_results": {"notes": ["In 10²¹ V/m², Vzz comes out as +7.15 (asymmetry 0.58) at Dy. That isn't given as a value, since the 4f electrons are frozen as a round shell, which leaves out their own gradient.", "By Löwdin's projections, S1's p orbital along the axis of Vzz holds 1.58 electrons, and the two across it 1.60 each on average; S2's p orbital along the axis of Vzz holds 1.60 electrons, and the two across it 1.58 each on average. These counts move charge from anions to cations, so they compare only between sites with like neighbours, and to about 0.03 electron. In our tests an imbalance of under 0.2 electron followed the gradient poorly.", "The remaining notes are on the crystal's structure and ground state.", "The ground state's band edges weren't searched for again with spin–orbit coupling, so its gap with that may be too wide."]}, "run_times": {"this_property": ["Our DFT code, r²SCAN+rVV10 single point with electric field gradients (11 atoms, 135 k-points): 15 s on 16 vCPUs (Intel Xeon).", "Our DFT code, r²SCAN+rVV10 single point (11 atoms, 135 k-points): 16 s on 16 vCPUs (Intel Xeon).", "Together these used 8.3 vCPU-minutes."]}}